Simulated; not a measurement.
{"formula": "Re2P", "space_group": "Pnma", "property": "the elastic constants, and the bulk, shear and Young's moduli", "method": {"name": "small strains, starting from the crystal as relaxed in revPBE+D3", "program": "our DFT code", "run_in": "revPBE+D3", "as_run": ["Our DFT code strained the relaxed crystal, in revPBE+D3."], "in_general": "The cell is strained slightly along each independent direction, its atoms are relaxed, and the elastic constants are read from the stresses, in the ground state's own method and magnetic order. The moduli are Hill's means for a dense polycrystal at 0 K. They say how a perfect crystal gives at first, and nothing of when it yields or breaks. Our DFT code, VASP or ABINIT gives the forces and stresses, and our own scripts fit the constants to them. Outside our DFT code they also relax the atoms, and they correct VASP's stress for its cutoff."}, "notes": ["Our DFT code strained the relaxed crystal, in revPBE+D3."], "values": {"bulk_modulus_in_GPa": 333, "shear_modulus_in_GPa": 210, "Young's_modulus_in_GPa": 520}, "structure": {"cell": {"a": 5.518, "b": 2.908, "c": 9.955}, "sites": [["Re", "4c", 0.1447, 0.25, 0.2145], ["Re", "4c", 0.1747, 0.25, 0.9354], ["P", "4c", 0.0964, 0.25, 0.6015]], "relaxed_in": "revPBE+D3", "starting_structure": "a measured one from the Crystallography Open Database"}, "notes_on_the_results": {"notes": ["Elastic constants in GPa (atoms relaxed under strains of about 2%, x along a and y in the plane of a and b): C₁₁ = 699, C₁₂ = 222, C₁₃ = 211, C₂₂ = 551, C₂₃ = 172, C₃₃ = 562, C₄₄ = 244, C₅₅ = 213, C₆₆ = 195.", "A polycrystal, by Hill's mean: bulk modulus 333 GPa, shear modulus 210 GPa, Young's modulus 520 GPa, Poisson's ratio 0.24."]}, "run_times": {"this_calculation": ["Our DFT code, revPBE+D3 relaxation in a fixed cell for the elastic constants, 6 runs (12 atoms, 1,932 k-points, 6 steps): 87 s to 1.9 min each on 16 vCPUs (AMD EPYC), summing to 9.8 min."]}}